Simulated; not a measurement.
{"material": "amorphous SiO₂/largely crystalline HfO₂ with an oxide layer of Th, at 3.6×10¹⁴ cations/cm²", "family": "thinner and thicker dipole layers between amorphous silica and largely crystalline hafnia", "design": {"dopant": "Th", "codopant": null, "share": 50, "cations": 4}, "added_cations_1e14_per_cm2": {"Th": 3.63}, "method": "Learned potentials made this structure. NEP89 quenched the two films, and PET-MAD relaxed them, and then, with every mass set to 25 u, melted the middle of the stack at 5000 K, held it at 3200 K for 4.5 ps, cooled it to 1400 K in 9 ps and then to 100 K, and relaxed it. r²SCAN at 500 eV (PAW, Γ point, dipole correction) then relaxed it for up to 12 steps, towards 0.12 eV/Å. Atoms tagged 0 stayed where the potentials put them, and those tagged 2 moved as one body. The undoped stacks' and crystalline oxides' values were calculated beforehand in the DFT code, with the same PAW files. A threshold shift is the vacuum step of a blank, which is the same stack with a layer of HfO₂, less this stack's. The blank's layer has as many cations as this one. What HSE06 adds to the blank is taken from a blank with eight. No cell was tested for whether bonds still join the silica to the hafnia.", "check_against_measurements": "At this dose the method failed its check. With La, Al and Y, mean shifts from the blank were 0.165 V off, where predicting no shift gives 0.166, though the three came out in the measured order. From the stack with no layer, which wasn't the check's zero, they were 0.05 V off. The measured values were interpolated or scaled from other doses, and the other elements and quantities are unchecked at this one. No measured shift was compared for Th.", "limits": "There is no silicon channel, gate metal or fixed charge, and the layer was put at the interface by hand. The potentials have no explicit long-range electrostatics. PET-MAD's energies favour large dipoles more than r²SCAN's do, so it probably exaggerates differences between layers. The slab's free faces can set its gap. The melt's height is fixed by an assumed volume for each oxide, which the added thickness mostly repeats.", "note": "This is one small glass. Its step scatters from glass to glass by 0.6 to 1.2 V, depending on the layer, so only the mean of many is a prediction. A state's shares are as the DFT code divides it among the atoms, and another division would give other shares.", "zero_of_the_shifts": "The blank only adds HfO₂ to HfO₂, which should shift nothing, yet its vacuum step lies 0.21 ± 0.05 V from that of the stack with no layer, for an unknown cause. So the zero of these shifts is unsure by about that much, and those from the blank were mostly more negative than the measured ones.", "threshold_shift_of_all_cells_V": {"mean": -0.391, "standard_error": 0.071, "cells": 128, "mean_from_the_stack_with_no_layer": -0.178}, "r2SCAN": {"vacuum_step_hafnia_less_silica_eV": -0.241, "slab_gap_eV": 4.185, "highest_filled_state_shares": {"Si": 0.0, "O": 0.96, "Hf": 0.04, "Th": 0.0}, "lowest_empty_state_shares": {"Si": 0.09, "O": 0.45, "Hf": 0.0, "Th": 0.46}, "threshold_shift_V": -1.115, "largest_force_left_eV_per_angstrom": 0.085, "dopants": {"Th": {"effective_coordination_number": 5.03, "oxygen_bond_angstrom": 2.301, "share_of_its_oxygens_on_Si": 0.47, "share_of_its_oxygens_on_Hf": 0.59}}, "Si_O_Si_bridges": 37, "oxygens_on_one_Si": 22, "O_O_bonds": 0}, "structure_from_the_learned_potentials": {"cell_angstrom": [10.5, 10.5, 28.0], "elements": "Si Si O O O O Si Si O Si Si Si O O Si O O O O O Si Si Si O Si Si O O Si Si O Si O O O O O Si Si O O O O O O O O O O O Si O Si O O O Si O O O Si O O O O O O O O Si Si O O O O O O O O Hf Hf O Hf Hf O O Hf O O Hf Hf O O O Hf O O O O O O O Hf O O Hf Hf Hf Hf O O Hf Hf O O O Hf Hf O O O O O O Hf O O Hf Hf O O O O Hf O O Hf O O O Hf O Hf O O Th O O O O Th O O Th Th O", "tags": "010100010111011111010101011000001110111100011011101101011010000110011010122222112222222112211212121211111112222112212221112122121212211111221111111111111111", "positions_angstrom": [[0.085, 1.847, 6.194], [1.292, 7.431, 9.898], [5.733, 1.923, 8.857], [4.994, 2.951, 11.675], [9.48, 2.924, 5.563], [9.494, 8.159, 6.134], [8.336, 3.964, 6.19], [9.94, 10.268, 17.172], [6.788, 7.422, 5.905], [5.484, 8.13, 15.971], [6.868, 1.011, 9.612], [3.058, 0.006, 14.037], [6.843, 3.628, 5.616], [4.483, 6.053, 12.516], [6.206, 8.577, 10.314], [6.509, 1.976, 15.91], [7.757, 8.086, 10.448], [2.572, 1.652, 11.144], [8.656, 5.58, 6.086], [3.712, 0.875, 17.296], [0.212, 9.227, 6.486], [3.464, 2.996, 11.214], [4.4, 2.756, 8.462], [9.851, 0.458, 13.77], [8.275, 7.118, 6.566], [8.712, 7.055, 9.66], [9.772, 9.331, 15.859], [4.267, 8.167, 5.123], [3.259, 9.254, 5.873], [3.869, 7.798, 8.242], [1.657, 8.867, 5.762], [5.261, 3.991, 5.876], [6.384, 9.981, 9.494], [8.556, 5.708, 10.513], [6.742, 7.436, 16.676], [4.216, 2.88, 5.251], [6.652, 2.422, 13.563], [4.816, 7.602, 12.915], [9.012, 4.32, 11.186], [3.553, 3.441, 9.639], [1.594, 2.156, 5.645], [10.28, 0.24, 5.998], [2.362, 7.375, 8.67], [4.952, 7.909, 9.469], [1.833, 10.172, 12.986], [8.092, 7.309, 8.187], [8.324, 1.448, 9.025], [2.734, 3.978, 12.295], [6.864, 1.2, 11.224], [3.715, 9.208, 7.444], [6.521, 2.584, 11.967], [10.293, 7.144, 9.416], [5.203, 6.975, 5.802], [4.629, 0.238, 13.63], [8.313, 3.641, 7.771], [2.05, 6.08, 13.767], [9.388, 9.489, 14.283], [0.012, 2.103, 7.796], [1.385, 8.899, 10.675], [4.516, 6.73, 7.242], [3.172, 1.799, 5.922], [5.078, 5.465, 5.177], [3.427, 1.845, 7.533], [9.878, 4.24, 12.542], [9.82, 3.52, 9.969], [3.462, 0.288, 5.366], [4.916, 3.97, 7.489], [3.438, 8.38, 12.883], [5.779, 8.387, 11.872], [9.313, 2.744, 8.664], [3.345, 5.159, 13.312], [0.502, 9.185, 8.104], [8.755, 2.7, 19.306], [4.303, 4.285, 21.064], [1.826, 2.53, 22.822], [4.635, 6.034, 22.876], [9.885, 2.527, 22.876], [1.826, 6.032, 22.823], [1.58, 6.57, 11.218], [7.678, 5.818, 17.324], [3.192, 9.531, 21.349], [7.075, 9.533, 22.82], [5.78, 7.78, 22.45], [0.529, 4.277, 22.451], [4.303, 0.782, 21.065], [1.775, 7.782, 20.863], [0.528, 7.778, 22.45], [4.269, 4.393, 14.462], [9.079, 4.099, 17.197], [0.531, 0.778, 22.452], [8.443, 9.53, 21.349], [1.527, 7.904, 17.488], [2.538, 1.526, 14.493], [9.555, 0.779, 21.064], [2.55, 6.096, 17.557], [7.025, 7.778, 20.863], [0.378, 3.096, 14.909], [1.826, 9.53, 22.822], [1.006, 0.297, 17.162], [7.077, 6.033, 22.823], [4.233, 7.74, 17.072], [5.646, 9.723, 16.007], [4.994, 4.163, 18.837], [9.504, 6.678, 16.721], [6.162, 6.024, 18.807], [10.243, 7.405, 18.409], [10.212, 4.119, 18.964], [3.192, 6.034, 21.349], [5.778, 0.781, 22.451], [4.634, 9.531, 22.876], [7.073, 2.53, 22.821], [1.541, 7.98, 12.693], [4.855, 0.756, 18.945], [9.886, 6.028, 22.874], [1.775, 4.281, 20.866], [3.497, 9.446, 19.177], [8.442, 2.528, 21.35], [8.442, 6.029, 21.349], [4.632, 2.534, 22.877], [6.022, 9.574, 18.872], [6.123, 2.319, 18.697], [1.457, 5.027, 16.255], [9.553, 4.277, 21.065], [6.384, 4.209, 17.089], [3.192, 2.533, 21.349], [7.025, 0.78, 20.865], [2.897, 9.481, 15.288], [5.777, 4.282, 22.452], [6.143, 3.832, 15.053], [7.022, 4.282, 20.866], [0.955, 5.784, 18.779], [1.775, 0.783, 20.864], [9.553, 7.78, 21.062], [6.348, 0.394, 14.595], [0.999, 2.895, 18.279], [8.826, 6.012, 19.141], [2.648, 9.614, 17.232], [8.869, 0.948, 17.055], [4.304, 7.783, 21.062], [9.885, 9.528, 22.876], [7.787, 2.48, 17.56], [3.67, 6.096, 19.264], [5.229, 7.805, 19.07], [3.738, 2.576, 19.338], [3.731, 4.366, 17.313], [10.188, 5.155, 14.878], [5.34, 7.556, 14.461], [9.682, 9.331, 18.494], [7.542, 3.672, 11.414], [7.73, 5.023, 15.056], [2.164, 2.666, 16.529], [7.764, 9.599, 14.112], [10.191, 8.22, 13.564], [0.717, 1.86, 12.937], [1.314, 0.314, 9.582], [10.453, 0.978, 10.885]]}, "structure_after_r2SCAN": {"cell_angstrom": [10.5, 10.5, 28.0], "elements": "Si Si O O O O Si Si O Si Si Si O O Si O O O O O Si Si Si O Si Si O O Si Si O Si O O O O O Si Si O O O O O O O O O O O Si O Si O O O Si O O O Si O O O O O O O O Si Si O O O O O O O O Hf Hf O Hf Hf O O Hf O O Hf Hf O O O Hf O O O O O O O Hf O O Hf Hf Hf Hf O O Hf Hf O O O Hf Hf O O O O O O Hf O O Hf Hf O O O O Hf O O Hf O O O Hf O Hf O O Th O O O O Th O O Th Th O", "tags": "010100010111011111010101011000001110111100011011101101011010000110011010122222112222222112211212121211111112222112212221112122121212211111221111111111111111", "positions_angstrom": [[0.085, 1.847, 6.194], [1.284, 7.419, 9.895], [5.733, 1.923, 8.857], [4.984, 3.004, 11.649], [9.48, 2.924, 5.563], [9.494, 8.159, 6.134], [8.336, 3.964, 6.19], [9.836, 10.219, 17.06], [6.788, 7.422, 5.905], [5.402, 8.124, 15.903], [6.87, 1.012, 9.601], [3.014, 0.009, 13.954], [6.843, 3.628, 5.616], [4.467, 6.092, 12.411], [6.223, 8.598, 10.289], [6.405, 1.944, 15.831], [7.786, 8.142, 10.425], [2.587, 1.68, 11.166], [8.656, 5.58, 6.086], [3.59, 0.8, 17.206], [0.212, 9.227, 6.486], [3.449, 3.034, 11.201], [4.4, 2.756, 8.462], [9.766, 0.471, 13.697], [8.275, 7.118, 6.566], [8.719, 7.08, 9.658], [9.646, 9.29, 15.746], [4.267, 8.167, 5.123], [3.259, 9.254, 5.873], [3.869, 7.798, 8.242], [1.657, 8.867, 5.762], [5.261, 3.991, 5.876], [6.386, 9.989, 9.445], [8.553, 5.757, 10.545], [6.641, 7.415, 16.627], [4.216, 2.88, 5.251], [6.673, 2.449, 13.506], [4.79, 7.638, 12.837], [8.987, 4.334, 11.147], [3.535, 3.451, 9.616], [1.594, 2.156, 5.645], [10.28, 0.24, 5.998], [2.362, 7.375, 8.67], [4.952, 7.932, 9.462], [1.772, 10.196, 12.919], [8.092, 7.309, 8.187], [8.322, 1.456, 9.021], [2.707, 4.053, 12.233], [6.827, 1.194, 11.212], [3.715, 9.208, 7.444], [6.506, 2.602, 11.919], [10.294, 7.142, 9.385], [5.203, 6.975, 5.802], [4.581, 0.275, 13.55], [8.313, 3.641, 7.771], [2.101, 6.179, 13.75], [9.306, 9.49, 14.166], [0.012, 2.103, 7.796], [1.377, 8.885, 10.652], [4.516, 6.73, 7.242], [3.172, 1.799, 5.922], [5.078, 5.465, 5.177], [3.427, 1.845, 7.533], [9.817, 4.214, 12.515], [9.825, 3.571, 9.933], [3.462, 0.288, 5.366], [4.916, 3.97, 7.489], [3.434, 8.448, 12.742], [5.804, 8.414, 11.841], [9.313, 2.744, 8.664], [3.336, 5.226, 13.244], [0.502, 9.185, 8.104], [8.59, 2.654, 19.221], [4.07, 4.23, 20.961], [1.594, 2.474, 22.719], [4.403, 5.979, 22.773], [9.652, 2.472, 22.774], [1.594, 5.977, 22.72], [1.551, 6.553, 11.212], [7.546, 5.793, 17.284], [2.96, 9.476, 21.246], [6.843, 9.478, 22.718], [5.548, 7.725, 22.348], [0.296, 4.222, 22.349], [4.07, 0.727, 20.962], [1.542, 7.727, 20.76], [0.295, 7.723, 22.347], [4.226, 4.432, 14.385], [8.969, 4.06, 17.118], [0.298, 0.722, 22.349], [8.211, 9.475, 21.246], [1.404, 7.842, 17.377], [2.495, 1.52, 14.446], [9.322, 0.724, 20.961], [2.438, 6.049, 17.442], [6.793, 7.723, 20.76], [0.286, 3.023, 14.865], [1.594, 9.475, 22.719], [0.909, 0.221, 17.034], [6.844, 5.978, 22.72], [4.127, 7.721, 16.967], [5.598, 9.713, 15.919], [4.872, 4.091, 18.763], [9.376, 6.641, 16.664], [6.0, 5.972, 18.737], [10.136, 7.358, 18.348], [10.09, 4.064, 18.907], [2.959, 5.979, 21.246], [5.545, 0.725, 22.348], [4.402, 9.476, 22.773], [6.84, 2.475, 22.718], [1.523, 7.992, 12.677], [4.699, 0.701, 18.874], [9.653, 5.973, 22.771], [1.543, 4.226, 20.763], [3.33, 9.39, 19.084], [8.209, 2.473, 21.247], [8.21, 5.974, 21.246], [4.4, 2.479, 22.774], [5.861, 9.518, 18.786], [5.973, 2.251, 18.586], [1.348, 4.954, 16.181], [9.32, 4.221, 20.962], [6.287, 4.169, 17.031], [2.96, 2.478, 21.246], [6.792, 0.725, 20.762], [2.84, 9.436, 15.166], [5.545, 4.227, 22.35], [6.052, 3.807, 14.999], [6.79, 4.227, 20.763], [0.827, 5.715, 18.661], [1.543, 0.728, 20.761], [9.321, 7.724, 20.959], [6.296, 0.38, 14.51], [0.817, 2.799, 18.22], [8.679, 5.975, 19.07], [2.542, 9.536, 17.113], [8.783, 0.92, 16.957], [4.071, 7.728, 20.959], [9.652, 9.473, 22.773], [7.676, 2.43, 17.474], [3.497, 6.068, 19.17], [5.063, 7.755, 19.005], [3.572, 2.525, 19.231], [3.637, 4.318, 17.226], [10.03, 5.066, 14.9], [5.269, 7.554, 14.393], [9.582, 9.284, 18.38], [7.518, 3.659, 11.287], [7.624, 4.983, 14.981], [2.065, 2.594, 16.508], [7.686, 9.584, 13.969], [10.139, 8.262, 13.438], [0.66, 1.853, 12.888], [1.371, 0.304, 9.557], [10.485, 1.024, 10.79]]}, "run_times": ["melt and quench of 2 cells with the learned potential PET-MAD, 64 runs (156 atoms): 2,173 to 4,870 s each on 4 vCPUs (AMD EPYC, Intel Xeon).", "r²SCAN relaxation, 128 runs (156 atoms): 116 to 802 s each on 16 vCPUs (AMD EPYC, Intel Xeon).", "HSE06 single point, 4 runs (156 atoms): 356 to 681 s each on 16 vCPUs (AMD EPYC, Intel Xeon)."]}